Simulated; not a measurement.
{"property": "charge levels of a point defect", "host": "germanium", "formula": "Ge", "space_group": "Fd-3m", "defect": "a vacancy of Ge", "symbol": "v_Ge", "method": "The defects' values and the gaps are calculated by DFT, and not measured. The main ones are the hybrid HSE06's, with r²SCAN's beside them where those were obtained. The program is the DFT code, a plane-wave PAW code, at 420 eV, with one mean-value k-point in each supercell. In every functional the cell is held at r²SCAN's lattice, and the host's sites and the distances between them are r²SCAN's. At each charge r²SCAN relaxed many starts in the small cell (sites, bonds made or broken, spins and random moves), and the best of those in the main cell. HSE06 then relaxed the best few at the charges that might be stable, with further starts where a carrier might settle on one atom. In the main cell the lowest states' energies add r²SCAN's change from that k-point to a 2×2×2 mesh. Charged cells have Kumagai and Oba's correction (Phys. Rev. B 89, 195205), by our own code, with the static permittivity. Band edges are the perfect crystal's in the same functional, a hybrid's from a coarse mesh plus r²SCAN's change to a fine one, and they aren't shifted to the measured gap. As a check of the size, r²SCAN's lowest structures were relaxed again in the large cell. There is no spin–orbit coupling, dispersion term or vibrational energy. Each run's spin is collinear and fixed. Open shells with no net spin were tried only on dangling bonds in a covalent crystal, or where some moments had turned over by themselves. Holes on separate anions were mostly tried only with parallel spins, so their net spin is undecided.", "known_error": "Against 60 measured levels of pairs, most of them in Si and none a deep one in an oxide, this method's HSE06 missed by 0.09 eV on average and by at most 0.42, so close levels or spins may be in the wrong order, and 14 of the 60 came out metastable or at or beyond a band's edge. Against 18 measured binding energies HSE06 missed by 0.21 eV on average and by at most 0.74, nearly always binding too strongly. Other functionals' values weren't checked against measurements. Levels in wide-gap oxides and nitrides are probably less sure, since they move with the share of exact exchange. The large cell moved about 95% of r²SCAN's levels and bindings by 0.09 eV or less, though it tends to move a layered host's further. Searching 61 defects again, with three times the random moves, found a lower state in HSE06 for 5 of them, by 0.2 to 0.5 eV, and at 7 of 183 stable charges.", "definitions": "Each charge has the lowest sites, shape and spin that were found for it, so a level may join states on unlike sites. Levels are thermodynamic. Stable charges, structures and unlabelled values are HSE06's. A level at or just beyond an edge is of a localised state, and may lie inside the real gap, above all where HSE06's is too narrow. Another functional's values are for the same charges, from its own valence band, and may lie outside its own gap. They're left out where no such state was obtained in it, or its lowest isn't counted. A state isn't counted if a carrier has over 30% of its weight spread on the far half of the atoms, so shallow, hydrogen-like levels are missing, and such a donor or acceptor shows as charged across the gap. Nor is one in which the host breaks down at an extreme charge, by joining its anions with more holes than the parts bring or by further atoms leaving their sites, though most that have a milder charge's shape do count, as do most pairs with v_O at +2. Such states weren't searched in full. A state's energy is its cell's less the perfect cell's, with its electrons exchanged at the valence band's top and no reservoir for its atoms. Its nearest atoms are in Å from its middle. An atom's moment is the spin in its share of the cell, which can be a neighbour's dangling bond's. A small v is a vacancy.", "notes_with_values_in_HSE06_unless_they_name_another_method": ["Some of these results are doubtful; see the notes after them."], "band_gap_eV": {"HSE06": 0.75, "r2SCAN": 0.35}, "stable_charges_in_HSE06": [0, -1, -2, -3, -4], "charge_transition_levels": [{"transition": "(0/-1)", "above_valence_band_eV": {"HSE06": 0.17, "r2SCAN": 0.11, "r2SCAN_in_the_large_cell": 0.1}, "below_conduction_band_in_HSE06_eV": 0.58}, {"transition": "(-1/-2)", "above_valence_band_eV": {"HSE06": 0.33, "r2SCAN": 0.24, "r2SCAN_in_the_large_cell": 0.24}, "below_conduction_band_in_HSE06_eV": 0.42}, {"transition": "(-2/-3)", "above_valence_band_eV": {"HSE06": 0.58, "r2SCAN": 0.46, "r2SCAN_in_the_large_cell": 0.39}, "below_conduction_band_in_HSE06_eV": 0.17}, {"transition": "(-3/-4)", "above_valence_band_eV": {"HSE06": 0.71, "r2SCAN": 0.59, "r2SCAN_in_the_large_cell": 0.55}, "below_conduction_band_in_HSE06_eV": 0.04}], "levels_at_or_just_beyond_an_edge_in_HSE06": [{"transition": "(+1/0)", "above_valence_band_eV": {"HSE06": -0.02, "r2SCAN": -0.18, "r2SCAN_in_the_large_cell": -0.07}, "below_conduction_band_in_HSE06_eV": 0.77}], "states": [{"method": "HSE06, with r²SCAN's change to the finer mesh in its energy", "charge": 2, "stable_for_fermi_levels_eV": null, "net_spin_μB": 0, "structure": "A 4-fold site of Ge is empty.", "energy_eV": {"HSE06": 4299.504}, "of_which_Kumagai_Oba_correction_eV": 0.051}, {"method": "HSE06, with r²SCAN's change to the finer mesh in its energy", "charge": 1, "stable_for_fermi_levels_eV": null, "net_spin_μB": 1, "structure": "A 4-fold site of Ge is empty. Its largest moments, in μB, are 0.42 on Ge.", "energy_eV": {"HSE06": 4299.176}, "of_which_Kumagai_Oba_correction_eV": -0.039}, {"method": "HSE06, with r²SCAN's change to the finer mesh in its energy", "charge": 0, "stable_for_fermi_levels_eV": [0.0, 0.17], "net_spin_μB": 0, "structure": "A 4-fold site of Ge is empty.", "energy_eV": {"HSE06": 4299.154}, "of_which_Kumagai_Oba_correction_eV": 0, "nearest_atoms": ["Ge 1.13 1.13 -1.15", "Ge -1.25 1.17 1.27", "Ge 1.17 -1.25 1.27", "Ge -1.26 -1.26 -1.20"], "next_state_found": {"method": "HSE06, with r²SCAN's change to the finer mesh in its energy", "higher_by_eV": {"HSE06": 0.06}, "net_spin_μB": 2, "structure": "A 4-fold site of Ge is empty. Its largest moments, in μB, are 0.38 on Ge, 0.27 on Ge and 0.21 on Ge."}}, {"method": "HSE06, with r²SCAN's change to the finer mesh in its energy", "charge": -1, "stable_for_fermi_levels_eV": [0.17, 0.33], "net_spin_μB": 1, "structure": "A 4-fold site of Ge is empty. Its largest moments, in μB, are 0.30 on Ge.", "energy_eV": {"HSE06": 4299.325}, "of_which_Kumagai_Oba_correction_eV": 0.149, "nearest_atoms": ["Ge 1.12 1.17 -1.13", "Ge 1.10 -1.32 1.12", "Ge -1.13 -1.32 -1.10", "Ge -1.26 1.29 1.26"], "next_state_found": {"method": "HSE06, with r²SCAN's change to the finer mesh in its energy", "higher_by_eV": {"HSE06": 0.03}, "net_spin_μB": 3, "structure": "A 4-fold site of Ge is empty. Its largest moments, in μB, are 0.33 on Ge, 0.30 on Ge, 0.30 on Ge and 0.29 on Ge."}}, {"method": "HSE06, with r²SCAN's change to the finer mesh in its energy", "charge": -2, "stable_for_fermi_levels_eV": [0.33, 0.58], "net_spin_μB": 2, "structure": "A 4-fold site of Ge is empty. Its largest moments, in μB, are 0.23 on Ge, 0.23 on Ge and 0.23 on Ge.", "energy_eV": {"HSE06": 4299.657}, "of_which_Kumagai_Oba_correction_eV": 0.407, "nearest_atoms": ["Ge 1.13 1.13 -1.13", "Ge -1.21 1.18 1.21", "Ge 1.18 -1.21 1.21", "Ge -1.21 -1.21 -1.18"], "next_state_found": {"method": "HSE06, with r²SCAN's change to the finer mesh in its energy", "higher_by_eV": {"HSE06": 0.06}, "net_spin_μB": 0, "structure": "A 4-fold site of Ge is empty."}}, {"method": "HSE06, with r²SCAN's change to the finer mesh in its energy", "charge": -3, "stable_for_fermi_levels_eV": [0.58, 0.71], "net_spin_μB": 1, "structure": "A 4-fold site of Ge is empty. Its largest moments, in μB, are 0.18 on Ge and 0.13 on Ge.", "energy_eV": {"HSE06": 4300.239}, "of_which_Kumagai_Oba_correction_eV": 0.783, "nearest_atoms": ["Ge -1.11 -1.12 1.11", "Ge 1.15 -1.18 -1.12", "Ge -1.15 1.23 -1.10", "Ge 1.13 1.23 1.16"]}, {"method": "HSE06, with r²SCAN's change to the finer mesh in its energy", "charge": -4, "stable_for_fermi_levels_eV": [0.71, 0.75], "net_spin_μB": 0, "structure": "A 4-fold site of Ge is empty.", "energy_eV": {"HSE06": 4300.95}, "of_which_Kumagai_Oba_correction_eV": 1.27, "nearest_atoms": ["Ge 1.08 1.08 -1.08", "Ge -1.12 1.18 1.12", "Ge 1.18 -1.12 1.12", "Ge -1.13 -1.13 -1.18"]}], "search": {"charges_tried": [-6, -5, -4, -3, -2, -1, 0, 1, 2, 3, 4], "r2SCAN_relaxations_in_the_small_cell": 566, "r2SCAN_relaxations_in_the_main_cell": 85, "HSE06_relaxations": 12}, "host_crystal": {"lattice": "relaxed in r²SCAN", "primitive_cell_Å": ["0.0000 2.8377 -2.8377", "-2.8373 -2.8377 0.0000", "0.0000 2.8377 2.8377"], "atoms_Å": ["Ge -2.1280 0.7094 -2.1283", "Ge -0.7093 2.1283 2.1283"], "static_permittivity_in_r2SCAN_xx_yy_zz": [17.6, 17.6, 17.6], "supercells": {"small": {"atoms": 64, "nearest_image_Å": 11.3}, "main": {"atoms": 216, "nearest_image_Å": 17.0, "matrix": [[3, 6, 3], [3, 0, 3], [3, 0, -3]], "k_point": [0.23, -0.23, -0.25]}, "large": {"atoms": 440, "nearest_image_Å": 23.7}}}, "notes_on_the_results": {"notes_with_values_in_HSE06_unless_they_name_another_method": ["v_Ge(0) has another spin within 0.1 eV, so its spin is undecided.", "v_Ge(-1) has another spin within 0.1 eV, so its spin is undecided.", "v_Ge(-2) has another spin within 0.1 eV, so its spin is undecided."]}, "run_times": ["search of many r²SCAN relaxations, four at a time, in the small cell, 11 runs (63 atoms): 660 to 2,724 s each on 16 vCPUs (AMD EPYC).", "r²SCAN relaxation, in the main cell: 79 s on 32 vCPUs (AMD EPYC).", "r²SCAN relaxation, in the main cell, 85 runs: 6 to 22 s each on one H100.", "HSE06 band edges, in the primitive cell (2 atoms): 10 s on 32 vCPUs (AMD EPYC).", "r²SCAN band edges, in the primitive cell, 2 runs (2 atoms): 6 to 20 s each on 32 vCPUs (AMD EPYC).", "HSE06 relaxation, in the main cell, 13 runs: 16 to 68 s each on one H100.", "r²SCAN single point, in the main cell on 2×2×2 k-points: 239 s on 32 vCPUs (AMD EPYC).", "r²SCAN single point, in the main cell on 2×2×2 k-points, 22 runs: 10 to 22 s each on one H100.", "r²SCAN single point, in the main cell, 10 runs: 4 to 8 s each on one H100.", "r²SCAN relaxation, in the large cell, 8 runs: 14 to 85 s each on one H100."]}